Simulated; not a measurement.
{"material": "β-Al₁.₂₅In₀.₅Ga₀.₂₅O₃/β-Al₁.₅In₀.₅O₃ on β-Al₀.₅Ga₁.₅O₃(001)", "family": "junctions of β-Ga₂O₃'s alloys", "design": {"substrate": "beta-Al0.5Ga1.5O3", "face": "001", "first": "beta-Al1.25In0.5Ga0.25O3", "second": "beta-Al1.5In0.5O3"}, "junction": "β-Al₁.₂₅In₀.₅Ga₀.₂₅O₃/β-Al₁.₅In₀.₅O₃ on β-Al₀.₅Ga₁.₅O₃(001)", "structure": "β-gallia", "substrate": "β-Al₀.₅Ga₁.₅O₃", "face": "(001)", "method": {"program": "dft", "version": "0.2.0 for most permittivities and relaxations of superlattices", "settings": "PAW at 520 eV. Each layer is relaxed in r²SCAN as a strained bulk crystal. Its band edges are those of a dielectric-dependent hybrid, which is PBE0 with its share of exact exchange set once to the inverse of the layer's electronic permittivity in r²SCAN. r²SCAN adds the shifts from a finer k-mesh and from spin–orbit coupling. The potentials at the atoms of an r²SCAN superlattice line up the two layers, whose middles are held while the interfaces relax, and the barriers are the mean of its two interfaces'."}, "check_against_measurements": {"summary": "The barrier for electrons was compared with 10 measured junctions of β-(Al,Ga)₂O₃ on β-Ga₂O₃ (Bhuiyan et al., 2020, 2021 and 2023; Wakabayashi et al., 2018), each a valence offset from photoemission plus measured gaps, with up to 52% Al, which was rounded to eighths. Its mean error was 0.07 eV in a value and 0.12 eV in a change between two junctions, but nine of the ten come from one laboratory and are uncertain by 0.15 to 0.2 eV, and four are on (100), which isn't offered here since its calculated value depends by up to 0.2 eV on where the alloy's cell is cut. The barrier for holes, on which the type of alignment rests, failed its check, and the face's effect, alloys with In or more Al, other substrates and the gaps are unchecked.", "properties": {"barrier for electrons": {"bar": "met", "least_change_taken_as_resolved": "0.2 eV"}}, "failed": {"barrier for holes": "an error in a change of 0.133 eV, against a bar of 0.06 and 0.125 for predicting no change"}}, "warnings": "An alloy is one small ordered cell, the interfaces are undoped, and the atoms don't vibrate. Whether a layer could be grown, or would relax its strain, separate or take another structure, is untested.", "definitions": "The barrier for electrons is the second layer's conduction edge less the first's, and that for holes is the first's valence edge less the second's. Of the four methods, the last is the result, and the only one that the check against measurements speaks of. The substrate only sets the lattice in the plane. Strain is positive under tension, against a lattice that in an alloy is interpolated linearly between calculated ones.", "barriers_from_the_first_layer_into_the_second_eV": {"r²SCAN": {"electrons": 0.355, "holes": 0.067}, "HSE06": {"electrons": 0.332, "holes": 0.09}, "dielectric-dependent hybrid": {"electrons": 0.372, "holes": 0.165}, "that hybrid with spin–orbit coupling": {"electrons": 0.372, "holes": 0.166}}, "calculated_alignment": "straddling (type I)", "layers": [{"material": "β-Al₁.₂₅In₀.₅Ga₀.₂₅O₃", "is_an_ordered_model_of_an_alloy": true, "strains_along_the_cell_vectors_in_the_plane_percent": [-1.6, -1.47], "principal_strains_in_the_plane_percent": [-1.6, -1.47], "strain_along_the_growth_percent": 1.53, "mean_bonds_A": {"In–O": 2.127, "Al–O": 1.959, "Al–O in tetrahedra": 1.776, "Ga–O in tetrahedra": 1.817}, "electronic_permittivity_r2scan": 3.32, "share_of_exact_exchange": 0.301, "orbitals_of_the_edges_r2scan": {"valence": {"O 2s": 0.005, "O 2p": 0.97, "Al 3p": 0.017}, "conduction": {"O 2s": 0.273, "O 2p": 0.12, "In 5s": 0.273, "In 5p": 0.023, "Al 3s": 0.165, "Al 3p": 0.009, "Ga 4s": 0.137}}, "gap_eV": {"r²SCAN": 3.3, "HSE06": 4.36, "dielectric-dependent hybrid": 5.601, "that hybrid with spin–orbit coupling": 5.603}, "structure_before_relaxing_A": {"symbols": ["O", "O", "O", "O", "O", "O", "O", "O", "O", "O", "O", "O", "In", "Al", "In", "Al", "Al", "Al", "Al", "Ga"], "cell": [[12.142, 0.0, 0.0], [0.0, 3.007, 0.0], [-1.314685, 0.0, 5.700426]], "positions": [[1.858815, 0.0, 0.627047], [7.929815, 1.5035, 0.627047], [5.684558, 0.0, 1.465009], [11.755558, 1.5035, 1.465009], [9.466917, 0.0, 2.491086], [3.395917, 1.5035, 2.491086], [1.360398, 0.0, 3.20934], [7.431398, 1.5035, 3.20934], [5.142757, 0.0, 4.235416], [-0.928243, 1.5035, 4.235416], [8.968501, 0.0, 5.073379], [2.897501, 1.5035, 5.073379], [7.600909, 0.0, 1.789934], [1.529909, 1.5035, 1.789934], [3.226406, 0.0, 3.910492], [9.297406, 1.5035, 3.910492], [10.77971, 0.0, 1.168587], [4.70871, 1.5035, 1.168587], [0.047606, 0.0, 4.531839], [6.118606, 1.5035, 4.531839]]}, "structure_after_relaxing_A": {"symbols": ["O", "O", "O", "O", "O", "O", "O", "O", "O", "O", "O", "O", "In", "Al", "In", "Al", "Al", "Al", "Al", "Ga"], "cell": [[12.142, 0.0, 0.0], [0.0, 3.007, 0.0], [-1.261332, 0.0, 5.734313]], "positions": [[1.674779, -0.0, 0.559259], [8.09934, 1.5035, 0.595648], [5.511111, -0.0, 1.4244], [11.711842, 1.5035, 1.429217], [9.69498, 0.0, 2.617271], [3.263046, 1.5035, 2.265074], [1.18864, -0.0, 3.117682], [7.650609, 1.5035, 3.447327], [5.303041, 0.0, 4.248339], [-0.823317, 1.5035, 4.299639], [9.210798, 0.0, 5.166036], [2.843399, 1.5035, 5.206541], [7.617182, 0.0, 1.928846], [1.387344, 1.5035, 1.6888], [3.217961, -0.0, 3.828416], [9.508581, 1.5035, 4.028086], [10.824168, 0.0, 1.189706], [4.611473, 1.5035, 1.12225], [0.050267, -0.0, 4.540665], [6.261442, 1.5035, 4.639923]]}}, {"material": "β-Al₁.₅In₀.₅O₃", "is_an_ordered_model_of_an_alloy": true, "strains_along_the_cell_vectors_in_the_plane_percent": [-1.15, -0.92], "principal_strains_in_the_plane_percent": [-1.15, -0.92], "strain_along_the_growth_percent": 1.28, "mean_bonds_A": {"In–O": 2.131, "Al–O": 1.959, "Al–O in tetrahedra": 1.769}, "electronic_permittivity_r2scan": 3.21, "share_of_exact_exchange": 0.311, "orbitals_of_the_edges_r2scan": {"valence": {"O 2s": 0.005, "O 2p": 0.97, "Al 3p": 0.018}, "conduction": {"O 2s": 0.283, "O 2p": 0.096, "In 5s": 0.323, "In 5p": 0.021, "Al 3s": 0.268, "Al 3p": 0.008}}, "gap_eV": {"r²SCAN": 3.722, "HSE06": 4.782, "dielectric-dependent hybrid": 6.139, "that hybrid with spin–orbit coupling": 6.14}, "structure_before_relaxing_A": {"symbols": ["O", "O", "O", "O", "O", "O", "O", "O", "O", "O", "O", "O", "In", "Al", "In", "Al", "Al", "Al", "Al", "Al"], "cell": [[12.142, 0.0, 0.0], [0.0, 3.007, 0.0], [-1.308131, 0.0, 5.658927]], "positions": [[1.859536, 0.0, 0.622482], [7.930536, 1.5035, 0.622482], [5.686242, 0.0, 1.454344], [11.757242, 1.5035, 1.454344], [9.469781, 0.0, 2.472951], [3.398781, 1.5035, 2.472951], [1.364088, 0.0, 3.185976], [7.435088, 1.5035, 3.185976], [5.147627, 0.0, 4.204583], [-0.923373, 1.5035, 4.204583], [8.974334, 0.0, 5.036445], [2.903334, 1.5035, 5.036445], [7.602967, 0.0, 1.776903], [1.531967, 1.5035, 1.776903], [3.230902, 0.0, 3.882024], [9.301902, 1.5035, 3.882024], [10.781053, 0.0, 1.16008], [4.710053, 1.5035, 1.16008], [0.052816, 0.0, 4.498847], [6.123816, 1.5035, 4.498847]]}, "structure_after_relaxing_A": {"symbols": ["O", "O", "O", "O", "O", "O", "O", "O", "O", "O", "O", "O", "In", "Al", "In", "Al", "Al", "Al", "Al", "Al"], "cell": [[12.142, 0.0, 0.0], [0.0, 3.007, 0.0], [-1.25098, 0.0, 5.695769]], "positions": [[1.681208, -0.0, 0.556952], [8.005313, 1.5035, 0.527026], [5.504677, -0.0, 1.444148], [11.721867, 1.5035, 1.431191], [9.67903, 0.0, 2.588513], [3.276179, 1.5035, 2.255029], [1.21199, -0.0, 3.107256], [7.614841, 1.5035, 3.44074], [5.386343, 0.0, 4.251621], [-0.830847, 1.5035, 4.264578], [9.209812, 0.0, 5.138817], [2.885707, 1.5035, 5.168743], [7.619005, 0.0, 1.890204], [1.400627, 1.5035, 1.692453], [3.272015, -0.0, 3.805565], [9.490393, 1.5035, 4.003316], [10.838573, 0.0, 1.18928], [4.628668, 1.5035, 1.121621], [0.052447, -0.0, 4.506488], [6.262352, 1.5035, 4.574148]]}}], "superlattice": {"thicknesses_A": {"β-Al₁.₂₅In₀.₅Ga₀.₂₅O₃": 14.3, "β-Al₁.₅In₀.₅O₃": 14.2}, "atoms_held": [1, 4, 7, 10, 13, 16, 19, 21, 23, 25, 26, 28, 31, 34, 37, 39, 41, 44, 46, 48, 51, 53, 54, 56, 58, 60, 63, 66, 69, 72, 75, 78, 80, 82, 85, 88, 91, 93, 95, 98], "structure_before_relaxing_A": {"symbols": ["O", "O", "O", "O", "O", "O", "O", "O", "O", "O", "O", "O", "O", "O", "O", "O", "O", "O", "O", "O", "O", "O", "O", "O", "O", "O", "O", "O", "O", "O", "In", "In", "In", "Al", "Al", "Al", "In", "In", "Al", "Al", "Al", "Al", "Al", "Al", "Al", "Al", "Al", "Al", "Ga", "Ga", "O", "O", "O", "O", "O", "O", "O", "O", "O", "O", "O", "O", "O", "O", "O", "O", "O", "O", "O", "O", "O", "O", "O", "O", "O", "O", "O", "O", "O", "O", "In", "In", "Al", "Al", "In", "In", "In", "Al", "Al", "Al", "Al", "Al", "Al", "Al", "Al", "Al", "Al", "Al", "Al", "Al"], "cell": [[12.142, 0.0, 0.0], [0.0, 3.007, 0.0], [5.86122, 0.0, 28.575205]], "positions": [[1.674779, 0.0, 0.559259], [12.555447, 0.0, 6.293572], [11.294115, 0.0, 12.027885], [8.09934, 1.5035, 0.595648], [6.838008, 1.5035, 6.329961], [5.576676, 1.5035, 12.064274], [5.511111, 0.0, 1.4244], [4.249779, 0.0, 7.158713], [2.988447, 0.0, 12.893026], [11.711842, 1.5035, 1.429217], [10.45051, 1.5035, 7.16353], [9.189178, 1.5035, 12.897843], [9.69498, 0.0, 2.617271], [8.433648, 0.0, 8.351584], [7.172316, 0.0, 14.085897], [3.263046, 1.5035, 2.265074], [2.001714, 1.5035, 7.999387], [12.882382, 1.5035, 13.7337], [1.18864, 0.0, 3.117682], [12.069308, 0.0, 8.851995], [7.650609, 1.5035, 3.447327], [6.389277, 1.5035, 9.18164], [5.303041, 0.0, 4.248339], [4.041709, 0.0, 9.982652], [11.318683, 1.5035, 4.299639], [10.057351, 1.5035, 10.033952], [9.210798, 0.0, 5.166036], [7.949466, 0.0, 10.900349], [2.843399, 1.5035, 5.206541], [13.724067, 1.5035, 10.940854], [7.617182, 0.0, 1.928846], [6.35585, 0.0, 7.663159], [5.094518, 0.0, 13.397472], [1.387344, 1.5035, 1.6888], [12.268012, 1.5035, 7.423113], [11.00668, 1.5035, 13.157426], [3.217961, 0.0, 3.828416], [14.098629, 0.0, 9.562729], [9.508581, 1.5035, 4.028086], [8.247249, 1.5035, 9.762399], [10.824168, 0.0, 1.189706], [9.562836, 0.0, 6.924019], [8.301504, 0.0, 12.658332], [4.611473, 1.5035, 1.12225], [3.350141, 1.5035, 6.856563], [14.230809, 1.5035, 12.590876], [12.192267, 0.0, 4.540665], [10.930935, 0.0, 10.274978], [6.261442, 1.5035, 4.639923], [5.00011, 1.5035, 10.374236], [10.044388, 0.0, 17.740619], [8.793408, 0.0, 23.436388], [4.226493, 1.5035, 17.710693], [15.117513, 1.5035, 23.406462], [13.867857, 0.0, 18.627815], [12.616877, 0.0, 24.323584], [7.943047, 1.5035, 18.614858], [6.692067, 1.5035, 24.310627], [5.90021, 0.0, 19.77218], [16.79123, 0.0, 25.467949], [11.639359, 1.5035, 19.438696], [10.388379, 1.5035, 25.134465], [10.82615, 0.0, 14.595154], [9.57517, 0.0, 20.290923], [8.32419, 0.0, 25.986692], [5.087001, 1.5035, 14.928638], [15.978021, 1.5035, 20.624407], [14.727041, 1.5035, 26.320176], [15.000503, 0.0, 15.739519], [13.749523, 0.0, 21.435288], [12.498543, 0.0, 27.131057], [8.783313, 1.5035, 15.752476], [7.532333, 1.5035, 21.448245], [6.281353, 1.5035, 27.144014], [6.681972, 0.0, 16.626715], [5.430992, 0.0, 22.322484], [16.322012, 0.0, 28.018253], [12.499867, 1.5035, 16.656641], [11.248887, 1.5035, 22.35241], [9.997907, 1.5035, 28.048179], [15.982185, 0.0, 19.073871], [14.731205, 0.0, 24.76964], [9.763807, 1.5035, 18.87612], [8.512827, 1.5035, 24.571889], [12.886175, 0.0, 15.293463], [11.635195, 0.0, 20.989232], [10.384215, 0.0, 26.685001], [6.962553, 1.5035, 15.491214], [5.711573, 1.5035, 21.186983], [16.602593, 1.5035, 26.882752], [7.059753, 0.0, 18.372947], [5.808773, 0.0, 24.068716], [12.991848, 1.5035, 18.305288], [11.740868, 1.5035, 24.001057], [9.666607, 0.0, 15.994386], [8.415627, 0.0, 21.690155], [7.164647, 0.0, 27.385924], [3.734512, 1.5035, 16.062046], [14.625532, 1.5035, 21.757815], [13.374552, 1.5035, 27.453584]]}, "structure_after_relaxing_A": {"symbols": ["O", "O", "O", "O", "O", "O", "O", "O", "O", "O", "O", "O", "O", "O", "O", "O", "O", "O", "O", "O", "O", "O", "O", "O", "O", "O", "O", "O", "O", "O", "In", "In", "In", "Al", "Al", "Al", "In", "In", "Al", "Al", "Al", "Al", "Al", "Al", "Al", "Al", "Al", "Al", "Ga", "Ga", "O", "O", "O", "O", "O", "O", "O", "O", "O", "O", "O", "O", "O", "O", "O", "O", "O", "O", "O", "O", "O", "O", "O", "O", "O", "O", "O", "O", "O", "O", "In", "In", "Al", "Al", "In", "In", "In", "Al", "Al", "Al", "Al", "Al", "Al", "Al", "Al", "Al", "Al", "Al", "Al", "Al"], "cell": [[12.142, 0.0, 0.0], [0.0, 3.007, 0.0], [5.86122, 0.0, 28.575205]], "positions": [[1.675849, -0.0, 0.563085], [12.555447, 0.0, 6.293572], [11.290964, -0.0, 12.029351], [8.011555, 1.5035, 0.526057], [6.838008, 1.5035, 6.329961], [5.560669, 1.5035, 12.077164], [5.505948, -0.0, 1.469823], [4.249779, 0.0, 7.158713], [2.983344, 0.0, 12.885925], [11.721775, 1.5035, 1.435191], [10.45051, 1.5035, 7.16353], [9.182651, 1.5035, 12.905676], [9.690816, 0.0, 2.602276], [8.433648, 0.0, 8.351584], [7.154144, -0.0, 14.087634], [3.258997, 1.5035, 2.27077], [2.001714, 1.5035, 7.999387], [12.892917, 1.5035, 13.726747], [1.189989, -0.0, 3.121398], [12.069308, 0.0, 8.851995], [7.646711, 1.5035, 3.43174], [6.389277, 1.5035, 9.18164], [5.296319, -0.0, 4.274561], [4.041709, 0.0, 9.982652], [11.313351, 1.5035, 4.29656], [10.057351, 1.5035, 10.033952], [9.210798, 0.0, 5.166036], [7.946545, -0.0, 10.902857], [2.843399, 1.5035, 5.206541], [13.714434, 1.5035, 10.935275], [7.628729, 0.0, 1.889637], [6.35585, 0.0, 7.663159], [5.080819, -0.0, 13.415504], [1.395962, 1.5035, 1.695957], [12.268012, 1.5035, 7.423113], [11.005473, 1.5035, 13.160763], [3.221216, -0.0, 3.832293], [14.098629, 0.0, 9.562729], [9.497486, 1.5035, 4.026597], [8.247249, 1.5035, 9.762399], [10.839272, -0.0, 1.197784], [9.562836, 0.0, 6.924019], [8.293459, -0.0, 12.660622], [4.625831, 1.5035, 1.150269], [3.350141, 1.5035, 6.856563], [14.232178, 1.5035, 12.577156], [12.192267, 0.0, 4.540665], [10.931476, 0.0, 10.274414], [6.261442, 1.5035, 4.639923], [5.002181, 1.5035, 10.37859], [10.04754, 0.0, 17.739076], [8.793408, 0.0, 23.436388], [4.213579, 1.5035, 17.709403], [15.117513, 1.5035, 23.406462], [13.867857, 0.0, 18.627815], [12.618142, 0.0, 24.320621], [7.943047, 1.5035, 18.614858], [6.693917, 1.5035, 24.310789], [5.90021, 0.0, 19.77218], [16.791158, -0.0, 25.468467], [11.639359, 1.5035, 19.438696], [10.389938, 1.5035, 25.140874], [10.824644, 0.0, 14.5838], [9.57517, 0.0, 20.290923], [8.325105, -0.0, 25.99328], [5.084317, 1.5035, 14.947836], [15.978021, 1.5035, 20.624407], [14.727261, 1.5035, 26.322087], [14.99682, 0.0, 15.718243], [13.749523, 0.0, 21.435288], [12.498754, -0.0, 27.132521], [8.790766, 1.5035, 15.753361], [7.532333, 1.5035, 21.448245], [6.28003, 1.5035, 27.145731], [6.68649, -0.0, 16.630209], [5.430992, 0.0, 22.322484], [16.323372, -0.0, 28.023135], [12.508203, 1.5035, 16.649431], [11.248887, 1.5035, 22.35241], [10.008265, 1.5035, 28.068107], [15.982185, 0.0, 19.073871], [14.732121, -0.0, 24.771315], [9.763807, 1.5035, 18.87612], [8.515867, 1.5035, 24.575002], [12.878621, 0.0, 15.27965], [11.635195, 0.0, 20.989232], [10.381378, -0.0, 26.699301], [6.972564, 1.5035, 15.494792], [5.711573, 1.5035, 21.186983], [16.600587, 1.5035, 26.887518], [7.061648, -0.0, 18.375203], [5.808773, 0.0, 24.068716], [12.99078, 1.5035, 18.303113], [11.740868, 1.5035, 24.001057], [9.671537, 0.0, 15.991355], [8.415627, 0.0, 21.690155], [7.161384, -0.0, 27.391052], [3.72024, 1.5035, 16.064956], [14.625532, 1.5035, 21.757815], [13.373532, 1.5035, 27.455048]]}}, "run_times": ["r²SCAN relaxation of a strained layer in the DFT code (20 atoms): 54 s on 16 vCPUs (Intel Xeon).", "r²SCAN bands and permittivity of a strained layer in the DFT code (20 atoms): 77 s on 16 vCPUs (AMD EPYC).", "r²SCAN, HSE06, dielectric-dependent hybrid and spin–orbit levels of a strained layer in the DFT code (20 atoms): 61 s on 16 vCPUs (AMD EPYC).", "r²SCAN relaxation of a strained layer in the DFT code (20 atoms): 18 s on 16 vCPUs (AMD EPYC).", "r²SCAN bands and permittivity of a strained layer in the DFT code (20 atoms): 395 s on 16 vCPUs (Intel Xeon).", "r²SCAN, HSE06, dielectric-dependent hybrid and spin–orbit levels of a strained layer in the DFT code (20 atoms): 58 s on 16 vCPUs (AMD EPYC).", "r²SCAN relaxation of the superlattice (100 atoms): 66 s on 16 vCPUs (AMD EPYC)."]}